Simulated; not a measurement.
{"material": "amorphous Sb₁₄Te₈₆", "family": "selector and phase-change alloys", "design": {"base": "Te", "second": "Sb", "second_percent": 14, "third": null, "third_percent": 0, "fourth": null, "fourth_percent": 0}, "nominal_atomic_percent": {"Sb": 14.0, "Te": 86.0}, "method": "One cell of this glass. A learned potential (a NEP) made a melt of about 100 atoms at 1400 K. The DFT code then cooled it on r²SCAN+rVV10's own forces, from 1200 to 300 K at 14 K/ps under 0.3 GPa, at Γ, with large-core PAW datasets, a cutoff of 300 eV, a smearing of 0.15 eV, steps of 12 fs and a loose convergence of the electrons. It then relaxed the atoms and the volume at 0 K, with its usual datasets. One cell's values scatter about the glass's. The load was chosen to bring six trial glasses near their measured densities when a learned potential cooled them. So fast a quench leaves more disorder than a real glass has, and the composition may really crystallise or unmix. The DFT code calculated the cells in r²SCAN+rVV10 at Γ, without spin. A cell counts as relaxed if no force is over 0.15 eV/Å. A learned potential proposes how the ions follow a strain or a field, and directions in which it slides are pinned. That can leave one cell's modulus a fifth too high. The moduli are Voigt's averages, an upper bound. Neighbours are counted within 0.4 Å of the sum of their covalent radii but not across four-membered rings, and their means are over the atoms. The mean bond length averages each kind of bond's median. The formation energy is from the elements' crystals, in the same build and at the same cutoff but on their own k-meshes, with no correction. The electrons' responses are plain r²SCAN's. ε∞ and the Born charges are by perturbation theory, on a shifted 2×2×2 mesh. The spectrum is the DFT code's, of independent electrons on a 2×2×2 mesh, with the empty bands raised by HSE06's shift. Tauc's line is fitted where α is 100,000 to 400,000 per cm. The index is at 1550 nm, from that spectrum alone. The index leaves out the defects' absorption, below the Tauc gap or under 0.25 eV in r²SCAN. From that cut up to the foot of the range of Tauc's fit, or to 0.2 eV above the cut if that is higher, ε₂ is capped by a curve of Tauc's form, (1 − cut/E)², which is scaled to meet the spectrum there, so that ε₂ falls to zero with no step. That shape is a choice. The cut, and the share of ε₂ that the cap keeps, are the whole glass's. A nearly gapless cell's index can be a fifth from the others'. The gap between a cell's HSE06 levels is left out where its gap at Γ in r²SCAN+rVV10 is under 0.25 eV, as such a cell may have a lower state with spin.", "check_against_measurements": "None of these values has been checked against measurements.", "atoms_in_the_cell": {"Sb": 14, "Te": 86}, "density_g_per_cm3": 5.712, "youngs_modulus_gpa": null, "mean_coordination": 2.46, "mean_bond_length_angstrom": 2.866, "formation_energy_ev_per_atom": 0.082, "refractive_index": 5.004, "tauc_gap_ev": 0.589, "bulk_modulus_gpa": null, "shear_modulus_gpa": null, "hse06_gap_between_levels_at_gamma_ev": null, "failures": ["It gave no response to a field. Its gap in r²SCAN is under 0.25 eV, at Γ or on a 2×2×2 mesh, which is too narrow for a response to a field."], "structure_relaxed_by_dft": {"cubic_cell_side_angstrom": 15.447, "positions_angstrom": {"Sb": [[14.193, 10.159, 1.844], [12.18, 1.831, 14.727], [6.377, 10.754, 3.934], [1.834, 1.073, 9.25], [11.004, 10.033, 11.603], [12.929, 5.758, 0.603], [6.126, 4.732, 0.313], [7.948, 7.096, 10.485], [6.098, 1.67, 8.503], [14.94, 3.062, 2.266], [2.011, 14.276, 6.072], [2.134, 6.195, 3.821], [12.803, 12.768, 5.245], [9.056, 12.061, 7.03]], "Te": [[1.364, 7.165, 15.284], [2.835, 0.878, 1.254], [10.319, 7.306, 12.122], [9.617, 11.675, 2.208], [13.589, 12.779, 12.75], [11.276, 5.08, 6.846], [7.793, 6.267, 3.656], [4.21, 8.854, 4.109], [5.437, 3.137, 2.605], [8.162, 2.152, 15.176], [4.127, 12.98, 3.004], [13.748, 4.162, 7.875], [13.23, 9.125, 13.937], [1.444, 12.472, 12.042], [4.153, 3.598, 14.097], [12.044, 5.103, 3.261], [0.688, 0.548, 2.943], [5.706, 3.991, 11.696], [7.174, 9.473, 13.789], [4.342, 4.894, 5.505], [11.886, 3.409, 11.726], [6.157, 0.301, 14.711], [0.956, 4.311, 11.811], [10.734, 2.151, 5.432], [0.839, 11.8, 2.913], [10.106, 13.651, 4.597], [5.465, 12.571, 5.85], [14.014, 8.515, 6.597], [3.031, 8.646, 10.864], [9.868, 14.935, 12.64], [0.513, 1.014, 11.726], [4.655, 13.579, 9.336], [7.761, 13.559, 0.76], [14.122, 6.715, 12.831], [8.086, 2.277, 2.622], [1.187, 9.898, 14.698], [0.54, 9.717, 10.495], [12.774, 7.205, 10.357], [2.809, 6.428, 12.526], [12.633, 2.114, 9.347], [7.611, 14.776, 8.948], [12.542, 10.104, 4.157], [6.484, 8.022, 7.247], [7.746, 5.47, 6.38], [13.502, 14.225, 1.801], [6.645, 10.693, 10.974], [0.287, 13.358, 14.495], [3.851, 10.685, 14.843], [7.038, 15.225, 11.89], [10.786, 4.299, 14.828], [11.662, 12.502, 0.474], [3.258, 13.684, 0.308], [2.155, 2.933, 6.01], [11.13, 15.288, 6.846], [8.989, 10.078, 9.462], [0.048, 0.803, 6.719], [0.108, 4.817, 5.192], [3.932, 6.665, 7.692], [10.841, 13.599, 10.414], [11.503, 8.213, 0.572], [5.351, 10.993, 8.334], [4.384, 1.076, 10.814], [11.498, 7.804, 7.479], [9.385, 11.138, 13.711], [4.209, 12.237, 12.368], [10.371, 7.257, 3.623], [8.004, 2.431, 5.769], [2.028, 4.307, 1.65], [14.856, 2.697, 14.884], [15.371, 7.414, 8.887], [8.118, 4.447, 9.615], [1.608, 4.007, 9.103], [13.551, 14.99, 10.924], [9.4, 2.162, 11.564], [4.815, 7.287, 0.809], [2.607, 8.903, 6.323], [11.983, 1.092, 2.067], [11.822, 11.698, 7.717], [0.543, 11.67, 5.656], [4.461, 0.829, 6.363], [6.437, 14.602, 2.894], [15.225, 7.514, 2.306], [7.282, 8.491, 1.13], [1.821, 13.388, 8.77], [8.592, 9.682, 5.523], [6.716, 6.299, 12.944]]}}, "notes_on_the_results": {"why_null": "Values of hse06_gap_between_levels_at_gamma_ev that aren't known to be sound are left out. Values of youngs_modulus_gpa, bulk_modulus_gpa and shear_modulus_gpa that aren't known to be sound are left out."}, "run_times": ["melt and quench on a learned NEP in LAMMPS, and an anneal on PET-MAD-S 1.6, of which only 4 hot melts are used here, 6 runs (100 atoms): 999 to 1,417 s each on 4 vCPUs (AMD EPYC).", "r²SCAN+rVV10 dynamics in the DFT code, for one of a quench's four stages, 16 runs (100 atoms): 174 to 280 s each on one H100.", "r²SCAN+rVV10 relaxation, 4 runs (100 atoms): 139 to 681 s each on 8 vCPUs (AMD EPYC, Intel Xeon).", "r²SCAN optical spectrum and HSE06 levels in the DFT code, 4 runs (100 atoms): 153 to 464 s each on 16 vCPUs (AMD EPYC, Intel Xeon).", "r²SCAN+rVV10 elastic constants in the DFT code, with the ions' moves proposed by the learned potential PET-MAD-S 1.6, 4 runs (100 atoms): 257 to 295 s each on 16 vCPUs (AMD EPYC).", "r²SCAN response to a field in the DFT code, 2 runs (100 atoms): 40 s each on one H100.", "r²SCAN+rVV10 force constants in the DFT code, along moves proposed by the learned potential PET-MAD-S 1.6, 2 runs (100 atoms): 194 to 216 s each on 16 vCPUs (Intel Xeon)."]}